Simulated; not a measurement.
{"formula": "Au5InGa", "space_group": "P4/mmm", "property": "optical response and colour of a metal", "method": {"name": "r²SCAN", "program": "dft", "known_error": "In our tests on 21 metals, its reflectance near 633 nm missed the measured one by 4 percentage points in the median, but by 19 to 28 in copper, TiN and AuAl₂, and in an earlier test by 38 in VN."}, "notes": ["The spectrum is that of independent particles, without local fields or spin–orbit coupling. The free electrons' damping isn't calculated, but taken as 0.1 eV. The transitions between bands are smeared by 0.1 eV, and their lifetimes, which would smooth peaks and dips, are left out.", "A reflectance is a flat surface's at normal incidence, and the colour is that of its mirror reflection in daylight. They and ε are means over polarisations. The film is free-standing and has that mean ε, and the sunlight is AM1.5G. The sphere is far smaller than the wavelength, and a value for a range is a mean over photon energy.", "r²SCAN puts the filled d bands of Au too high, so any transitions from them begin too low, in a true metal by some tenths of an eV.", "The lowest plasmon is taken as the first energy at which ε₁ rises through zero with an ε₂ under 2, or under 5 if that zero is sharp."], "structure": {"cell": {"a": 4.299, "c": 7.058}, "sites": [["Au", "1a", 0, 0, 0], ["Au", "4i", 0, 0.5, 0.2877], ["In", "1c", 0.5, 0.5, 0], ["Ga", "1d", 0.5, 0.5, 0.5]], "relaxed_in": "r²SCAN", "starting_structure": "a calculated one from the Alexandria database"}, "values": {"unscreened_plasma_energy_of_free_electrons_eV": 7.86, "least_unscreened_plasma_energy_over_polarisations_eV": 7.69, "polarisation_of_plasmon_and_onset": "none, as they are those of the mean ε", "lowest_plasmon_eV": null, "interband_onset_eV": null, "reflectance_percent": {"450 nm": 63, "550 nm": 78, "633 nm": 80, "650 nm": 80}, "permittivity_at_633_nm": {"ε1": -19, "ε2": 12}, "interband_ε2": {"0.5 eV": 75, "0.75 eV": 33, "1 eV": 21, "1.25 eV": 18, "1.5 eV": 17, "2 eV": 11, "3 eV": 6.3, "5 eV": 4.8}, "plasmonic_quality_−ε1/ε2_at_633_nm": 1.6, "colour_CIELAB": {"L*": 90, "a*": -1, "b*": 10, "C*": 10}, "sunlight_absorbed_by_an_opaque_piece_percent": 20, "daylight_through_a_10_nm_film_percent": 33, "width_of_hyperbolic_range_eV": 0.0, "absorption_of_a_small_sphere_in_water_um2_per_um3": {"400 to 700 nm": 22, "700 to 1350 nm": 2.4}, "mean_interband_ε2_from_800_to_2500_nm": 28}, "ground_state": {"method": "r²SCAN", "program": "dft", "energy_above_hull_meV_per_atom": 49, "magnetic_order": "none"}, "notes_on_the_results": {"notes": ["The free electrons' plasma energy is 7.86 eV (7.9 across c and 7.7 along c). The mean ε₁ first rises through zero at 9.72 eV, but with an ε₂ of 2.3 that is too damped to count as a plasmon. With such a loss a zero counts only if its width is under a fifth of its energy, and this one's width is 9.25 eV. The mean ε has no plasmon up to 23 eV.", "The mean ε₂ of the transitions between bands is already over 1 at 0.3 eV, the lowest energy that is looked at, so no onset is given.", "At 633 nm, by axis, ε is −21 + 9.7i across c and −15 + 16i along c. Depending on the polarisation, it reflects 84% across c and 72% along c, a contrast of 12 points.", "The absorption of a small sphere of it in water has no strong, clear peak between 0.5 and 5 eV, but rises to 83 μm² per μm³ by 5 eV. The sphere's plasmon needs ε₁ near −3.5 and a small ε₂."]}, "run_times": {"this_property": ["r²SCAN single point with independent-particle optics (7 atoms, 432 k-points, 102 bands, k·p interpolation between the k-points): 68 s on 4 vCPUs (AMD EPYC)."]}}